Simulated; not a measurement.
{"property": "capture of carriers at a defect's level", "host": "wurtzite AlN", "formula": "AlN", "space_group": "P6_3mc", "defect": "a vacancy of Al next to a vacancy of N", "symbol": "v_Al–v_N", "level": "(+3/+2)", "series": ["Capture at the levels of v_Al–v_N in wurtzite AlN", "Capture at the (+3/+2) level of v_Al in wurtzite AlN, alone and with a neighbouring defect", "Capture at the (+3/+2) level of v_N in wurtzite AlN, alone and with a neighbouring defect"], "method": "Every value is calculated by DFT, and not measured, in our plane-wave PAW DFT code. Each is under its method's name: the screened hybrid HSE06; DD-r²SCAN, which is r²SCAN with a share of 1/ε∞ = 0.236 of unscreened exact exchange; the middle-range hybrid HISS; or plain r²SCAN, whose gap is too narrow. The cell has 160 sites, on r²SCAN's lattice, with one mean-value k-point and smooth cutoffs centred on 480 eV (HSE06 and HISS) and 510 eV (DD-r²SCAN and r²SCAN). Each charge's start came from a search of many sites, shapes and spins in r²SCAN and HSE06, on an earlier build. HSE06 relaxed those starts. To find two states that a downhill path joins, one charge's structure is then given the other charge and relaxed. Each method relaxed both states at those spins, and followed each along the line through the minima, with closed shells kept unpolarised. Lower electronic states were searched for at both minima's structures, and not at the other points. The points take a looser SCF tolerance than the default, which moved a test's energy by under 0.2 meV. Where the carrier leaves its orbital on the defect, the difference of the two curves is extended as a straight line. Levels have Kumagai and Oba's correction (Phys. Rev. B 89, 195205), and count from that method's own band edges. The ions beyond the cell are added, as a second vibration that a point charge displaces, to the relaxation energies, Huang–Rhys factors, light, barriers and cross-sections. Cross-sections follow Alkauskas, Yan and Van de Walle (Phys. Rev. B 90, 075202), on each method's anharmonic curves. All take HSE06's electron–phonon coupling with the bands within 26 meV of the edge, uncorrected for the cell's charge, and a point charge's Sommerfeld factor at HSE06's harmonic mean mass. That analysis is by our own code. There is no spin–orbit coupling, dispersion term, vibrational entropy or narrowing of the gap by vibrations.", "lab_check": {"result": "This kind missed most of the marks that were set before it was compared with measurements. Only its levels passed. The figures are HSE06's, mostly for Si, Ge and GaN, and no gate oxide or silicon nitride was checked.", "levels": "Passed in HSE06 and DD-r²SCAN, and missed in the other two. 55 of 57 were found, and missed by 0.13 eV on average (10% of the gap), and by up to 0.67. DD-r²SCAN's missed by 0.13, HISS's by 0.18 and r²SCAN's by 0.28. Differences within a host missed by 0.14 eV, which is 90% of their mean size, though those over 0.2 eV had the right sign in 93% of pairs. The only three in oxides (Ga₂O₃ and ZnO) were all about 0.4 eV too shallow (34 to 71% of their depth). HSE06's gaps of GaN and AlN are 8% too narrow, and the other hybrids' 5 to 16% too wide. Oxides' gaps may be further off.", "relaxation_energies": "Missed. 20 were too large by 0.17 eV on average (53% of the measured mean), as an offset and not a factor, and the other hybrids' were larger still. In GaN about 0.07 eV of that comes from how the measured ones are defined. Changes within a host were good to 28%, and those over 0.1 eV had the right sign in 96% of pairs. Ten phonon energies were 37% too low, largely as they leave out the ions beyond the cell.", "light": "Missed. All 16 energies were too low, by 0.45 eV on average (17%; DD-r²SCAN's missed by 12% and HISS's by 11%) and by up to 1.3 in ZnO, though changes over 0.2 eV within a host all had the right sign. Ten widths in GaN were within 11% on average, but their order was unreliable.", "cross_sections": "Missed badly. 30 of 44 got a value. The 16 that release under three times their relaxation energy were off by a median factor of 10, and by up to 10⁵. The other 14 were off by a median factor of about 6,000, and by up to 10¹⁰ or more, nearly all too low, as were all 7 at attractive centres.", "barriers": "Missed. The cross-sections' own had a value for only 11, which missed by 0.02 eV on average, or as much as their size. Of the 16 classical barriers on the curves, 8 were under 0.1 eV, and the rest were 0.12 to 2.3 eV. So a high barrier or a small cross-section here doesn't show that the real capture is slow."}, "known_error": "A random sample, of 69 levels of 25 defects, was repeated in HSE06 in a cell about twice as large, at one k-point. In gaps over 2 eV the levels moved by 0.3% of the gap on average, the relaxation energies by 1.5% of their mean and the barriers by 5% of theirs. In narrower gaps those were 1.3%, 7% and 27%, the last mostly in a few cases. Cross-sections typically moved under twofold, but at worst by over 10⁵ (in Ge). By the later, fuller set of those repeats, about one in nine distances between the minima, and one in seven Huang–Rhys factors, moved by 10% or more. Searching 26 crossings in all coordinates changed their barriers by about 20% of their mean, and lowered 5 by over 0.1 eV. In a small cell, VASP's HSE06 repeated 172 sums of the two relaxation energies to 0.3% of their mean in the wider gaps, and to 0.5% in the narrower. In one more it ended in another electronic state, and was 55% higher. A barrier that rests on an extended curve is rough. Searching 61 defects again, with three times the random moves, found a lower state at 7 of their 183 stable charges (4%).", "definitions": "Q is the mass-weighted distance along the straight line from the higher charge's minimum (x = 0) to the lower's (x = 1). A charge's relaxation energy is its energy at the other's structure above its own minimum. Its phonon energy is from the cell's curvature along Q about that minimum, and its Huang–Rhys factor counts the phonons in its relaxation. A barrier on the curves is the least classical energy at which the two states meet, with the carrier at its band's edge. Tunnelling or a crossing off the line can make a real activation energy far lower, and a repulsive centre's field adds to it. Marcus's is (released − λ)²/4λ, for the mean relaxation energy λ, where the two are within twofold. A capture is inverted if it releases more than the final charge's relaxation energy. Light's energies are vertical ones, between the level and that band's edge. They're given where they lie in the gap and both charges keep the carrier on the defect, and don't show that it glows. A width is at half height, for a Gaussian. It takes one vibration along the line for all those in the cell, and so is narrower than they would give wherever soft and stiff ones both take part. A cross-section is for direct capture by many phonons alone, into one final structure, and is the coefficient over √(3kT/m), with the density-of-states mass. It leaves out capture through excited or hydrogen-like states, other vibrations, Auger capture and light, so a real one can be far larger. The carrier is taken to be in its band, though many oxides trap holes by themselves. A host's atom between the sites, with an empty site beside it, has sometimes just swung aside by about 1 Å, with its bonds whole. A small v is a vacancy.", "notes_with_values_in_HSE06_unless_they_name_another_method": ["Some of these results are doubtful; see the notes after them."], "band_gap_eV": {"HSE06": 5.59, "DD-r²SCAN": 6.65, "HISS": 6.62, "r²SCAN": 4.91}, "level_above_valence_band_eV": {"HSE06": 0.46, "DD-r²SCAN": 1.04, "HISS": 1.03, "r²SCAN": -0.19}, "distance_between_the_minima_u½Å": {"HSE06": 1.35, "DD-r²SCAN": 1.35, "HISS": 1.36, "r²SCAN": 1.07}, "longest_move_of_an_atom_Å": {"HSE06": 0.18, "DD-r²SCAN": 0.17, "HISS": 0.16, "r²SCAN": 0.14}, "part_of_each_relaxation_energy_from_ions_beyond_the_cell_eV": 0.2, "states": [{"charge": 3, "net_spin_μB": 1, "structure_in_HSE06": "A 4-fold site of N is empty. A 4-fold site of Al is empty. The two empty sites are 1.89 Å apart. Of the host's other atoms, these have drawn together: Al–N from 3.08 to 2.22 Å.", "relaxation_energy_eV": {"HSE06": 0.77, "DD-r²SCAN": 0.85, "HISS": 0.91, "r²SCAN": 0.57}, "phonon_energy_meV": {"HSE06": 51, "DD-r²SCAN": 54, "HISS": 56, "r²SCAN": 53}, "Huang_Rhys_factor": {"HSE06": 13.0, "DD-r²SCAN": 14.0, "HISS": 14.0, "r²SCAN": 8.8}}, {"charge": 2, "net_spin_μB": 0, "structure_in_HSE06": "A 4-fold site of N is empty. A 4-fold site of Al is empty. The two empty sites are 1.89 Å apart. Of the host's other atoms, these have drawn together: Al–N from 3.08 to 2.24 Å.", "relaxation_energy_eV": {"HSE06": 0.62, "DD-r²SCAN": 0.7, "HISS": 0.76, "r²SCAN": 0.55}, "phonon_energy_meV": {"HSE06": 50, "DD-r²SCAN": 54, "HISS": 57, "r²SCAN": 52}, "Huang_Rhys_factor": {"HSE06": 10.0, "DD-r²SCAN": 11.0, "HISS": 12.0, "r²SCAN": 8.6}}], "electron_capture": {"reaction": "v_Al–v_N(+3) + e⁻ → v_Al–v_N(+2)", "centre": "attractive", "energy_released_eV": {"HSE06": 5.14, "DD-r²SCAN": 5.61, "HISS": 5.59, "r²SCAN": 5.1}, "barrier_rests_on_an_extended_curve_in": "HSE06, DD-r²SCAN, HISS and r²SCAN", "barrier_on_the_curves_eV": {"HSE06": "over 2.5", "DD-r²SCAN": "over 2.5", "HISS": "over 2.5", "r²SCAN": "over 2.5"}, "Marcus's_barrier_eV": {"HSE06": "over 2.5", "DD-r²SCAN": "over 2.5", "HISS": "over 2.5", "r²SCAN": "over 2.5"}, "emitted_light_eV": {"HSE06": 4.52, "DD-r²SCAN": 4.91, "HISS": 4.84, "r²SCAN": 4.55}, "its_width_at_0_K_eV": {"r²SCAN": 0.46}, "absorbed_light_that_frees_the_carrier_eV": {"DD-r²SCAN": 6.46, "HISS": 6.5}, "doubts_on_the_cross_section": "In HSE06 the capture releases over three times its relaxation energy, where one vibration gives far too little, and other routes usually take over. An attractive centre often captures much faster through its hydrogen-like states.", "direct_multiphonon_cross_section_at_300_K_cm²": {"HSE06": "under 1e-24", "DD-r²SCAN": "under 1e-24", "HISS": "under 1e-24", "r²SCAN": "under 1e-24"}, "in_HSE06": {"coupling_eV_per_u½Å": 0.007, "coupling_taken_at": "v_Al–v_N(+2)", "Sommerfeld_factor_at_300_K": 33.0}}, "hole_capture": {"reaction": "v_Al–v_N(+2) + h⁺ → v_Al–v_N(+3)", "centre": "repulsive", "energy_released_eV": {"HSE06": 0.46, "DD-r²SCAN": 1.04, "HISS": 1.03, "r²SCAN": -0.19}, "barrier_on_the_curves_eV": {"HSE06": 0.03, "DD-r²SCAN": 0.01, "HISS": 0.0}, "Marcus's_barrier_eV": {"HSE06": 0.02, "DD-r²SCAN": 0.02, "HISS": 0.01, "r²SCAN": 0.26}, "emitted_light_eV": {"DD-r²SCAN": 0.19, "HISS": 0.11}, "absorbed_light_that_frees_the_carrier_eV": {"HSE06": 1.08, "DD-r²SCAN": 1.74, "HISS": 1.78, "r²SCAN": 0.36}, "doubts_on_the_cross_section": "A point charge overstates the repulsion of so heavy or weakly screened a carrier.", "direct_multiphonon_cross_section_at_300_K_cm²": {"HSE06": 2.1e-21, "r²SCAN": 6.2e-24}, "in_HSE06": {"coupling_eV_per_u½Å": 0.07, "coupling_taken_at": "v_Al–v_N(+2)", "Sommerfeld_factor_at_300_K": 4.3e-06, "coefficient_at_300_K_cm³_per_s": 1.9e-14, "cross_section_cm²": {"150 K": 4e-23, "450 K": 1.4e-20}, "its_activation_energy_near_300_K_eV": 0.13}}, "agreement_between_methods": {"the_level_lies": {"in the gap's lower half": "HSE06, DD-r²SCAN and HISS", "outside the gap": "r²SCAN"}, "the_lower_barrier_on_the_curves_is": {"the hole's": "HSE06, DD-r²SCAN, HISS and r²SCAN"}, "the_electron's_capture_is": {"inverted": "HSE06, DD-r²SCAN, HISS and r²SCAN"}, "the_hole's_capture_is": {"not inverted": "HSE06 and r²SCAN", "inverted": "DD-r²SCAN and HISS"}, "range_of_λ_among_the_hybrids_as_percent_of_its_mean": 18}, "atoms_in_HSE06": {"orbital_that_takes_the_carrier": "By Löwdin's projections at x = 0.5 and one k-point, which can make like atoms differ, it has 74% on N1 (mostly p), and 2% on the half of the atoms that is furthest from the defect.", "bonds_and_near_distances_that_change_most_Å_from_+3_to_+2": ["N1–N2 3.449 → 3.296", "N1–N3 3.506 → 3.377", "Al4–N1 1.898 → 1.832", "N1–Al6 1.877 → 1.814", "N1–Al5 1.884 → 1.822", "Al4–N5 1.875 → 1.913", "Al4–N4 1.875 → 1.911", "N6–Al5 1.883 → 1.918", "Al2–Al3 3.980 → 3.953"], "shortest_distances_between_a_vacancy's_neighbours_Å": ["N–N 3.45 → 3.30 (3.07 in the perfect crystal)", "N–N 3.51 → 3.38 (3.11 in the perfect crystal)", "N–N 3.45 → 3.46 (3.07 in the perfect crystal)", "Al–Al 3.80 → 3.79 (3.11 in the perfect crystal)", "Al–Al 3.98 → 3.95 (3.07 in the perfect crystal)", "Al–Al 3.98 → 3.97 (3.07 in the perfect crystal)"], "columns": "atom | place at x = 0, in Å from the defect's middle | move to x = 1, in Å | moments at x = 0 and 1, in μB | Bader charges likewise", "nearest_atoms": ["N1 | -2.52 -0.57 -0.38 | 0.14 0.08 0.08 | 0.73 -0.05 | -1.74 -2.33", "N2 | -0.78 0.45 2.42 | 0.01 0.00 0.00 | -0.70 -0.67 | -1.75 -1.80", "N3 | -0.77 2.48 -0.37 | 0.00 0.01 -0.01 | 0.73 0.72 | -1.74 -1.75", "Al1 | 2.67 0.65 0.42 | 0.00 0.00 0.00 | 0.00 0.00 | 2.43 2.43", "Al2 | 0.77 -2.64 0.42 | -0.02 0.02 -0.01 | 0.00 0.00 | 2.43 2.43", "Al3 | 0.78 -0.45 -2.90 | -0.01 0.01 0.01 | 0.00 0.00 | 2.46 2.46", "Al4 | -2.34 -0.45 -2.26 | 0.02 0.01 0.14 | 0.04 0.00 | 2.49 2.48", "Al5 | -3.92 0.48 0.32 | 0.08 -0.05 -0.03 | 0.03 0.00 | 2.49 2.49", "Al6 | -2.33 -2.30 0.32 | 0.00 0.10 -0.03 | 0.03 0.00 | 2.49 2.49", "N4 | -2.33 -2.25 -2.80 | 0.00 0.01 0.01 | 0.01 0.00 | -2.47 -2.48", "N5 | -3.89 0.46 -2.80 | 0.01 0.00 0.01 | 0.01 0.00 | -2.47 -2.48", "N6 | -5.42 -0.46 -0.30 | -0.01 0.00 0.01 | 0.03 0.00 | -2.46 -2.48"]}, "curves_in_HSE06": {"columns": "x | Q in u½Å | the cell's energy in eV above its own minimum, of v_Al–v_N(+3) | of v_Al–v_N(+2). Brackets mark a point that the curve leaves out, as one charge's electrons are changing their state there or before it, and a dash one that wasn't obtained.", "points": ["-2.17 | -2.94 | 2.588 | (3.445)", "-1.58 | -2.13 | 1.392 | (2.139)", "-1.03 | -1.39 | 0.596 | (1.236)", "-0.49 | -0.67 | 0.139 | (0.674)", "0.00 | 0.00 | 0.000 | (0.422)", "0.25 | 0.34 | 0.036 | 0.268", "0.50 | 0.68 | 0.143 | 0.128", "0.75 | 1.01 | 0.321 | 0.033", "1.00 | 1.35 | 0.569 | 0.000", "1.52 | 2.05 | 1.284 | 0.149", "2.03 | 2.75 | (2.065) | 0.607", "2.56 | 3.46 | – | 1.404", "3.11 | 4.20 | – | 2.604"]}, "host_crystal": {"primitive_cell_Å": ["3.1071 0.0000 0.0000", "-1.5536 2.6908 0.0000", "0.0000 0.0000 4.9789"], "supercell_matrix": [[-4, 0, 0], [1, -2, 2], [2, 5, 0]], "nearest_image_Å": 12.4, "means_over_directions_in_r²SCAN": {"optical_permittivity": 4.24, "static_permittivity": 8.23, "mean_longitudinal_optical_phonon_meV": 113}, "masses_of_one_band_and_valley_in_HSE06": {"electron": {"density_of_states": 0.3, "harmonic_mean": 0.3}, "hole": {"density_of_states": 1.6, "harmonic_mean": 0.64}}}, "notes_on_the_results": {"notes_with_values_in_HSE06_unless_they_name_another_method": ["In the search for starts v_Al–v_N(+3) had another spin within 0.1 eV, so its spin is undecided.", "v_Al–v_N(+3) has opposed moments, and may be a broken-symmetry stand-in for its true spin state.", "This v_Al–v_N(+2) lies 0.06 eV above the lowest that was found at that charge. The level between the two charges' lowest states is at 0.40 eV from the valence band's edge.", "In the search for starts v_Al–v_N(+2) had another spin within 0.1 eV, so its spin is undecided.", "In r²SCAN the search's lowest v_Al–v_N(+2) had a net spin of 2 μB, but that method's values here are at HSE06's spin.", "v_Al–v_N(+2) has opposed moments, and may be a broken-symmetry stand-in for its true spin state.", "In HSE06, DD-r²SCAN and HISS v_Al–v_N(+2) changes its electronic state on the way to the conduction band, probably as its remaining hole hops to the carrier's atom. Its curve is extended from before that change.", "In r²SCAN the level lies outside the gap, so one of the two charges would give up its carrier to a band."]}, "run_times": ["HSE06 relaxation and search for lower electronic states in our DFT code, 3 runs (158 atoms): 17 to 24 s each on one H100.", "HSE06 in our DFT code: both charges' relaxations, the points of both curves, and the searches for lower electronic states (158 atoms): 129 s on one H100.", "HSE06 relaxation of the perfect supercell, and band edges in the primitive cell, in our DFT code (160 atoms): 16 s on one H200.", "HSE06 electron–phonon couplings with the band edges in our DFT code (158 atoms): 58 s on one H100.", "DD-r²SCAN in our DFT code: both charges' relaxations, the points of both curves, and the searches for lower electronic states (158 atoms): 181 s on one H100.", "DD-r²SCAN relaxation of the perfect supercell, and band edges in the primitive cell, in our DFT code (160 atoms): 17 s on one H200.", "HISS in our DFT code: both charges' relaxations, the points of both curves, and the searches for lower electronic states (158 atoms): 181 s on one H100.", "HISS relaxation of the perfect supercell, and band edges in the primitive cell, in our DFT code (160 atoms): 34 s on one H200.", "r²SCAN in our DFT code: both charges' relaxations, the points of both curves, and the searches for lower electronic states (158 atoms): 640 s on 32 vCPUs (AMD EPYC 9755).", "r²SCAN relaxation of the perfect supercell, and band edges in the primitive cell, in our DFT code (160 atoms): 12 s on one H200."]}